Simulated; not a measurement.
{"formula": "C4H6DyFO6", "space_group": "C2/m", "property": "surface energy and band edges", "of": {"face": "(0 0 1)", "termination": "half a plane of F, with 2 H at 0.31 Å beneath it as cut"}, "method": {"name": "r²SCAN+rVV10 on a slab, with HSE06 for the band edges that are marked so", "program": "our DFT code", "known_error": "In our tests on ten faces, ionisation energies were on average 0.4 eV off in HSE06 and 0.8 in r²SCAN, and up to 1.1 and 1.7 too low (MgO), and seven faces' affinities 0.3 and 0.4 eV off on average, and up to 0.9 and 1.2; the surface energy is untested."}, "notes": ["Layers, chains or molecules can stay where the learned potential left them, with forces under the limit, so the outer atoms' moves are unsure.", "The cut leaves half of one plane on each side, and a face that ends in a whole plane can have very different values.", "The cut breaks 4.6 Dy–F (2.22 Å) bonds per nm², for the two new faces together.", "The band edges leave out the 4f levels of Dy, which may really lie in the gap and set the ionisation energy or the affinity.", "The slab is bare and stoichiometric. A learned potential (PET-OMat) chose its cut and starting positions, from which r²SCAN+rVV10 relaxed it, with its middle held. A reconstruction may have been missed.", "The remaining notes are on the crystal's structure and ground state.", "Dy is calculated as trivalent, with its 4f electrons held in the core, so their moment and levels are left out. Its PAW file is pslibrary's, regenerated with an added f projector that was set by agreement with VASP.", "The gap in r²SCAN+rVV10 is usually too narrow, but the 4f levels that are left out, above all Pr's and Tb's, can really lie inside a wide gap, and make the real one narrower still."], "values": {"surface_energy_J_per_m2": 0.41, "ionisation_energy_eV": 7.85, "electron_affinity_eV": 2.58, "ionisation_energy_hse06_eV": 8.73, "electron_affinity_hse06_eV": 2.13, "gap_at_face_eV": 5.27, "tensile_surface_stress_averaged_over_directions_N_per_m": 0.5, "outer_atoms_move_out_from_slab_middle_A": {"F": 0.06}}, "structure": {"cell": {"a": 9.018, "b": 9.714, "c": 8.809, "beta": 119.22}, "sites": [["Dy", "4i", 0.1003, 0, 0.2358], ["H", "8j", 0.0504, 0.3906, 0.242], ["H", "8j", 0.1223, 0.3359, 0.9596], ["H", "8j", 0.1698, 0.078, 0.5835], ["C", "8j", 0.0872, 0.3752, 0.8301], ["C", "8j", 0.1324, 0.2707, 0.7319], ["O", "4i", 0.2067, 0, 0.5399], ["O", "4i", 0.3257, 0, 0.1594], ["O", "8j", 0.079, 0.1492, 0.7211], ["O", "8j", 0.2206, 0.3088, 0.6652], ["F", "4g", 0, 0.1312, 0]], "relaxed_in": "r²SCAN+rVV10", "starting_structure": "a measured one from the Crystallography Open Database", "slab": {"atoms": 108, "thickness_A": 23.1, "surface_cell": {"a": 6.63, "b": 6.63, "gamma": 94.3}}}, "ground_state": {"method": "r²SCAN+rVV10", "program": "our DFT code", "energy_above_hull_meV_per_atom": 127, "magnetic_order_without_4f_moments": "none"}, "notes_on_the_results": {"notes": ["Another cut of this face gives 0.33 J/m².", "The remaining notes are on the crystal's structure and ground state.", "Its volume ends 6% smaller than in the measured structure from which it began. The calculation leaves out thermal and zero-point expansion."]}, "run_times": {"this_property": ["The learned potential PET-OMat, first guess at the structure, which DFT may not use (36 atoms): 16 s on 4 vCPUs (AMD EPYC).", "The learned potential PET-OMat, screening and relaxations of candidate slabs, 4 runs: from 5.5 min (at most 128 atoms, 1 face) to 24 min (at most 128 atoms, 10 faces) on 16 vCPUs (AMD EPYC), summing to 46 min.", "Our DFT code, r²SCAN+rVV10 relaxation in a fixed cell, 12 runs (cell with vacuum): from 35 s (72 atoms, 9 k-points, 9 steps) to 68 s (108 atoms, 6 k-points, 13 steps) on 16 vCPUs (AMD EPYC), summing to 9.7 min.", "Our DFT code, r²SCAN+rVV10 single point, 19 runs: from 5 s (36 atoms, 48 k-points) to 40 s (108 atoms, 16 k-points, cell with vacuum) on 16 vCPUs (AMD EPYC), summing to 7.0 min.", "Our DFT code, r²SCAN+rVV10 single point (36 atoms, 4×4×4 k-mesh): 8 s on 16 vCPUs (AMD EPYC).", "Our DFT code, r²SCAN+rVV10 single point with band energies, 7 runs: from 6 s (36 atoms, 30 k-points, bands at 1 k-point) to 63 s (108 atoms, 12 k-points, bands at 17 k-points, cell with vacuum) on 16 vCPUs (AMD EPYC), summing to 5.4 min.", "Our DFT code, r²SCAN+rVV10 single point with band energies (36 atoms, 18 k-points, bands at 1 k-point): 14 s on 4 vCPUs (AMD EPYC).", "Our DFT code, HSE06 single point with band energies (36 atoms, 18 k-points, bands at 2 k-points): 70 s on 16 vCPUs (AMD EPYC).", "Our DFT code, HSE06 single point, 5 runs (72 atoms, 4 k-points, cell with vacuum): 8.3 to 13 min each on 16 vCPUs (AMD EPYC), summing to 54 min.", "Together these used 33 vCPU-hours.", "These runs were for 6 cuts of its faces together."]}}